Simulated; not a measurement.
{"formula": "YbPd3B", "space_group": "Pm-3m", "property": "orbital make-up of the electronic states", "method": {"name": "r²SCAN, with Löwdin's projections of the states", "program": "our DFT code", "known_error": "In our tests on 61 crystals, our DFT code and VASP agreed within 0.05 eV on a centre and 1 point on a share nine times in ten, but another choice of orbitals often changes a share by 10 to 60% of itself, and typically moves a centre by 0.1 eV, or by 0.3 for an early metal's d and 0.7 for a metal's p."}, "notes": ["Our DFT code projects the states on free atoms' orbitals, made orthogonal by Löwdin's method, and our own script averages over energy, so counts and shares are approximate.", "A shell's centre is the mean energy of the middle 80% of its filled states, over all its element's atoms, and its marks are the means around their 10% and 90% points. Its count includes its share of the bonds, so a formally empty shell has one too.", "Energies are from the Fermi level, and states are counted down to −12 eV, or −17 for Yb 5d and B 2p. A shell may have gaps between its marks, so its centre is a mean and needn't be a level. Weight in a distant band can pull a mark far out, and the centre too.", "Densities of states are of both spins, and are converged to about 5%, except beside narrow peaks and in dips. Those at the Fermi level are averaged over about 0.1 eV, so beside a steep edge they take in its tail.", "The rest of the states lies in shells that aren't named, such as most elements' outer s, or in no orbital, as between the atoms. Most metals' empty p shells aren't projected on, so their neighbours' counts and shares take in part of that weight.", "The d shell of Yb is wide enough to take in part of the neighbours' states, so its weight in the filled states and at the Fermi level can be too high.", "These states are calculated without spin–orbit coupling, which would split Yb 4f.", "The remaining notes are on the crystal's structure and ground state.", "r²SCAN binds trivalent Yb too weakly, by about 0.6 eV for each Yb atom beyond its usual error, and divalent YbCl₂ by 0.4, in our tests against measurement. It also puts Yb's filled 4f levels too high, which narrows the gap of a compound of divalent Yb or closes it.", "r²SCAN can give a metal moments that are too large, or that the real one lacks, and can choose the wrong order."], "values": {"filled_shells": {"Yb 5d": {"electrons_per_atom": 1.6, "centre_eV": -3.75, "lower_mark_eV": -7.1, "upper_mark_eV": -1.3}, "Yb 4f": {"electrons_per_atom": 13.6, "centre_eV": -0.74, "lower_mark_eV": -1.1, "upper_mark_eV": -0.4}, "Pd 4d": {"electrons_per_atom": 9.2, "centre_eV": -3.66, "lower_mark_eV": -5.6, "upper_mark_eV": -2.1}, "B 2p": {"electrons_per_atom": 2.5, "centre_eV": -4.42, "lower_mark_eV": -6.5, "upper_mark_eV": -0.5}}, "states_at_the_fermi_level_per_eV_per_atom": 1.55, "mean_states_per_eV_per_atom_in_ranges_from_the_fermi_level": {"−1.5 to 0 eV": 2.03, "−0.3 to 0 eV": 1.22, "0 to 0.3 eV": 0.77, "0 to 1.5 eV": 0.46}, "shares_at_the_fermi_level_percent": {"Yb 4f": 51, "Pd 4d": 19, "B 2p": 13, "Yb 5d": 4, "the rest": 13}, "states_at_the_fermi_level_per_eV_per_atom_of_its_element": {"Yb 5d": 0.33, "Yb 4f": 3.93, "Pd 4d": 0.5, "B 2p": 0.98}}, "structure": {"cell": {"a": 4.275}, "sites": [["Yb", "1a", 0, 0, 0], ["Pd", "3c", 0, 0.5, 0.5], ["B", "1b", 0.5, 0.5, 0.5]], "relaxed_in": "r²SCAN", "starting_structure": "a calculated one from the Materials Project"}, "ground_state": {"method": "r²SCAN", "program": "our DFT code", "energy_above_hull_meV_per_atom": 148, "magnetic_order": "antiferromagnetic"}, "notes_on_the_results": {"notes": ["Within 1.5 eV of the Fermi level the density of states, per eV and atom and averaged over about 0.1 eV, is highest (8.80) at −0.80 eV. It stays above half of that from −0.93 to −0.73 eV. Within 1.5 eV of the Fermi level it is lowest (0.14) at −1.10 eV."]}, "run_times": {"this_property": ["Our DFT code, r²SCAN single point with density of states (10 atoms, 256 k-points, 1,800-point k-mesh for the density of states, spin-polarised): 34 s on 16 vCPUs (AMD EPYC)."]}}